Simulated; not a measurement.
{"formula": "AgPd2Br6", "space_group": "C2/c", "property": "magnetic ground state among collinear orders", "method": {"name": "r²SCAN+rVV10", "program": "dft", "known_error": "On insulators without a U in our tests, it told rightly whether a magnet has a net moment or is an antiferromagnet in 124 of 135, missed measured ordered moments by 0.4 μB on average, and gave an order to 9 of 22 that really have none. Its competing phases and elements may have used any of our builds. Put on one zero, their energies agreed within 0.13 meV per atom in nine of ten, but about one magnetic run in fifty ended in another state."}, "notes": ["The moments are spins alone, and a site's is that within a sphere whose radius is about 0.4 of its atom's shortest bond.", "A label such as Br1 counts that element's sites, in the structure's order."], "caution": "Some of these results are doubtful; see the notes after them.", "values": {"magnetic_order": "antiferromagnetic", "kind_of_order_is_decided_in_this_method": true, "net_moment_μB_per_formula_unit": 0.0, "site_moments_μB": {"Ag": [0.19, -0.19], "Pd": [0.07, -0.07], "Br1": [0.07, -0.07], "Br2": [0.1, -0.1]}, "list_of_orders": [{"order": "the ground state's order (spins opposed in all of the Ag–Ag pairs at 3.53 Å and none at 8.09 Å)", "energy_meV_per_magnetic_atom": -8.4}, {"order": "spins opposed in all of the Ag–Ag pairs at 3.53 Å and all at 8.09 Å", "energy_meV_per_magnetic_atom": -4.4}, {"order": "spins opposed in half of the Ag–Ag pairs at 3.53 Å and none at 8.09 Å", "energy_meV_per_magnetic_atom": -2.3}, {"order": "spins opposed in none of the Ag–Ag pairs at 3.53 Å and half at 8.09 Å", "energy_meV_per_magnetic_atom": -2.1}, {"order": "parallel spins", "energy_meV_per_magnetic_atom": 0}]}, "structure": {"cell": {"a": 14.444, "b": 10.781, "c": 7.052, "beta": 120.76}, "sites": [["Ag", "4e", 0, -0.0106, 0.25], ["Pd", "8f", 0.2483, 0.0848, 0.3672], ["Br", "8f", 0.1292, 0.1844, 0.0112], ["Br", "8f", 0.1323, 0.1661, 0.4973], ["Br", "8f", 0.133, 0.5082, 0.2653]], "relaxed_in": "r²SCAN+rVV10", "starting_structure": "a calculated one from the Alexandria database"}, "ground_state": {"method": "r²SCAN+rVV10", "program": "dft", "energy_above_hull_meV_per_atom": 47}, "notes_on_the_results": {"notes": ["By their coarse meshes of k-points, the list's energies can be several meV off.", "The crystal's relaxation moved far from the starting structure.", "Spins are opposed in all of the Ag–Ag pairs at 3.53 Å. The spins form alternating (1 0 −1) layers, 3.5 Å apart.", "This is the lowest state found from 15 collinear starts. The list's distances and energies, per Ag, are from rougher runs with fewer k-points, on the structure relaxed from parallel spins. With the two compared states relaxed and with the full k-points, this state lies 8.8 meV per Ag below parallel spins. The list leaves out the state without moments, which lies at +27.", "In r²SCAN+rVV10, a gap as narrow as this crystal's is often half the real one, or less."]}}